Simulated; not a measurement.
{"formula": "Ba3MgGe2", "space_group": "Ibam", "property": "electric field gradients and quadrupole couplings", "method": {"name": "r²SCAN", "program": "dft", "known_error": "In our tests on 74 crystals, 83 quadrupole couplings of various elements lay typically 10% from the measured ones, and within 25% four times in five, though small ones can be far off."}, "notes": ["The gradients are for atoms at rest. Vzz is the tensor's principal value of largest size. A coupling is the size of eQVzz/h, for the isotope's tabulated quadrupole moment Q (Stone, IAEA, INDC(NDS)-0833, 2021). A site's number counts its element's sites in the structure's order."], "caution": "Some of these results are doubtful; see the notes after them.", "values": {"sites": {"Ba1": {"Vzz_1e21_V_per_m2": 15.1, "asymmetry": 0.92, "isotope": "137Ba", "quadrupole_coupling_size_MHz": 86.3, "highest_NQR_line_MHz": 48.8}, "Ba2": {"Vzz_1e21_V_per_m2": 11.8, "asymmetry": 0.63, "isotope": "137Ba", "quadrupole_coupling_size_MHz": 67.6, "highest_NQR_line_MHz": 36.0}, "Mg": {"Vzz_1e21_V_per_m2": -0.085, "asymmetry": 0.93, "Vzz_axis": "along a", "isotope": "25Mg", "quadrupole_coupling_size_MHz": 0.408, "highest_NQR_line_MHz": 0.109}, "Ge": {"Vzz_1e21_V_per_m2": 6.3, "asymmetry": 0.7, "isotope": "73Ge", "quadrupole_coupling_size_MHz": 29.9, "highest_NQR_line_MHz": 4.77}}}, "structure": {"cell": {"a": 7.838, "b": 15.394, "c": 7.002}, "sites": [["Ba", "4a", 0, 0, 0.25], ["Ba", "8j", 0.1869, 0.3193, 0], ["Mg", "4b", 0.5, 0, 0.25], ["Ge", "8j", 0.2081, 0.6077, 0]], "relaxed_in": "r²SCAN", "starting_structure": "a calculated one from the Alexandria database"}, "ground_state": {"method": "r²SCAN", "program": "dft", "energy_above_hull_meV_per_atom": 74, "magnetic_order": "none"}, "notes_on_the_results": {"notes": ["Where the asymmetry is near 1, Vzz's sign and axis say little.", "The remaining notes are on the crystal's structure and ground state.", "In r²SCAN, a gap as narrow as this crystal's is often half the real one, or less."]}, "run_times": {"this_property": ["r²SCAN single point with electric field gradients (12 atoms, 96 k-points): 16 s on 4 vCPUs (AMD EPYC)."]}}